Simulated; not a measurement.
{"property": "adsorption energy", "adsorbate": "HCl", "adsorbate_name": "hydrogen chloride", "adsorbate_formula": "HCl", "surface": "bare bixbyite Y₂O₃(111)", "series": ["Adsorption of the hydrides of Si, P, S and Cl on bare bixbyite Y₂O₃(111), changing the element", "Adsorption of the hydrogen halides on bare bixbyite Y₂O₃(111), changing the halogen", "Adsorption of chlorinating gases on bare bixbyite Y₂O₃(111), changing the gas", "Adsorption of HCl on bare oxides, changing the oxide", "Adsorption of HCl on bixbyite Y₂O₃(111), changing how the surface is ended"], "definition": "The energy of the slab with one adsorbate, less those of the relaxed clean slab and the free adsorbate, so that a negative one means binding. It has no zero-point, thermal or spin–orbit term.", "method": "Plane-wave PAW DFT, with a dipole correction and Gaussian smearing of 0.01 eV, extrapolated to none. r²SCAN+rVV10 relaxed the slabs at a cutoff of 570 eV with the Γ point. rev-vdW-DF2, RPBE-D3, HSE06-D3 and ωB97M-V are self-consistent single points on those structures, at 510 eV (570 for ωB97M-V). D3 is the dftd3 library's, with zero damping for RPBE and Becke–Johnson damping for HSE06. The free adsorbate is in a box, at Γ. The DFT code's cutoffs are the middle of a smooth edge, and its single points have its search for lower electronic states. The slab's runs have no spin, and that with the adsorbate was tested for a magnetic state.", "slab": "The slab was cut from the bulk crystal, with 3 trilayers, of which the lowest is held. Its back is bare and relaxed. Its cell has 72 O and 48 Y, and one adsorbate on one side, which is 0.52 per nm².", "search": "The learned potential PET-MAD with D3 proposed poses from 80 starts and 24 further moves, and a second search proposed other sites for a product. DFT took a few steps in 16 trials, and went on to relax 8. The search was for the whole molecule, and didn't look for its reactions, whose products may lie much lower. Starts were put in contact, so a barrier may lie between the gas and a structure here.", "known_errors": "Against 25 measured energies of small molecules on bare MgO, TiO₂ and ZnO, r²SCAN+rVV10 passed our check. It missed them by 0.12 eV on average (20% of their mean), always binding too strongly, and changes between like cases by 0.08 eV (23%). The other methods' errors in the energies were 9% in rev-vdW-DF2, 17% in RPBE-D3, 24% in HSE06-D3 and 19% in ωB97M-V. None of those adsorbates had Cl, so this case counts as unchecked. In 76 adsorptions of molecules on silicon and, less often, its oxide and nitride, mostly weak ones, the mean differences from our values corrected to CCSD(T) were 8% (0.05 eV) for r²SCAN+rVV10, 10% for rev-vdW-DF2, 12% for ωB97M-V, 15% for RPBE-D3 and 17% for HSE06-D3. In 70 random cases, two searches that were at least as thorough as this one differed by over 0.05 eV in five (by up to 1.2 eV, or about 50%), and in a sixth only one of them found a minimum with the molecule whole. So a lower structure is missed in a few per cent or more. In 25 cases, 1.3 to 2 times the area moved the energy by 0.02 eV on average (1%), and 0.19 at most. In 27 cases on nine crystalline faces, a slab half as thick again moved it by 0.01 eV on average (1%) and 0.08 at most, but on rutile TiO₂(110) the thickness moved it by up to 0.3 eV (12%).", "adsorption_energy_eV": {"r²SCAN+rVV10": -0.44, "rev-vdW-DF2": -0.37, "RPBE-D3": -0.3, "HSE06-D3": -0.44, "ωB97M-V": -0.44}, "agreement": "The 5 functionals agree on the sign. They span 0.14 eV, or 32% of r²SCAN+rVV10's value.", "lower_product_from_another_start": {"about": "So in r²SCAN+rVV10 the whole adsorbate is at best metastable. The barrier to this wasn't calculated and may be high, and other products may lie lower.", "binding": "It is split into Cl (bonded to the surface's Y) and H (bonded to the surface's O). Within the adsorbate 1 Cl–H bond opened.", "energy_from_the_same_zero_eV": {"r²SCAN+rVV10": -3.52, "rev-vdW-DF2": -3.2, "RPBE-D3": -3.06, "HSE06-D3": -3.57, "ωB97M-V": -3.67}}, "in_r²SCAN+rVV10": {"geometry": {"about": "A bond here is a distance within 0.4 Å of the sum of two covalent radii, or 0.3 Å with H.", "binding": "Its Cl is bonded to 2 Y of the surface.", "bonds_to_the_surface": {"adsorbate Cl to surface Y (which had bonds to 5 O)": {"ang": [3.26, 3.27], "bond_index_ICOBI": [0.13, 0.11]}}, "height_of_its_lowest_Cl_over_the_outermost_O_ang": 1.46, "its_most_changed_bonds_free_and_adsorbed_ang": {"Cl–H": [[1.278, 1.287]]}, "largest_move_in_the_slab_but_for_H_ang": {"Y": 0.03}, "shortest_distance_to_its_periodic_images_ang": 13.83}, "parts_of_the_energy_eV": {"straining_the_slab": 0.02, "straining_the_adsorbate": 0.0, "joining_the_two_in_those_shapes": -0.46}, "rVV10's_term_within_the_whole_eV": -0.14, "bader_charges_e": {"net_on_the_adsorbate's_atoms": -0.01, "at_its_closest_bonds_before_and_after": {"adsorbate Cl": [-0.29, -0.31], "surface Y (which had bonds to 5 O)": [2.17, 2.18]}}, "dipole_of_the_free_adsorbate_debye": 1.12, "shift_of_the_vacuum_level_on_adsorption_eV": -0.17, "vibrations": {"about": "Harmonic and unscaled. The slab is fixed but for atoms bonded to the adsorbate (unless 6.5 or more times as heavy as their partner), so some modes are partly the slab's. The zero-point change is with all of it fixed. The adsorbed list has only modes with over 12% of their kinetic energy on the adsorbate. Modes against the surface are rough, and those under 100 cm⁻¹ aren't listed.", "free_per_cm": [2974], "adsorbed_per_cm": [2889, 327, 275, 233], "change_of_zero_point_energy_on_adsorption_eV": 0.04}, "structure": {"about": "In Å, from the slab's nearest atom, with z along the outward normal.", "cell_ang": [[14.966, 0.0, 0.0], [-7.483, 12.961, 0.0], [0.0, 0.0, 25.0]], "adsorbate": ["Cl 0.48 1.77 2.69", "H -0.67 2.07 3.19"], "nearest_atoms_of_the_slab": ["Y 0.00 0.00 0.00", "Y 1.87 3.59 0.36", "O 3.47 2.37 1.24", "O 1.44 1.58 -0.58", "O 1.83 -0.94 0.77", "O -1.88 1.19 -0.15", "Y -2.29 3.48 0.18", "O -0.21 4.16 -0.42", "Y 3.42 0.44 0.18", "O -4.17 2.57 0.79"]}}, "orbital_levels_from_the_vacuum_eV": {"about": "A thin slab's edges differ from a thick crystal's, and may be those of either face. An empty level within 1.2 eV of the vacuum is left out.", "r²SCAN+rVV10": {"clean_slab_over_the_whole_zone": {"highest_filled": -5.7, "lowest_empty": -2.19}, "free_adsorbate": {"highest_filled": -8.34}, "with_the_adsorbate_on_the_mesh": {"highest_filled": -5.53, "lowest_empty": -2.06, "shares_of_those_on_the_adsorbate": [0.0, 0.19]}}, "HSE06": {"clean_slab_over_the_whole_zone": {"highest_filled": -6.37, "lowest_empty": -1.99}, "free_adsorbate": {"highest_filled": -9.09}, "with_the_adsorbate_on_the_mesh": {"highest_filled": -6.2, "lowest_empty": -1.89, "shares_of_those_on_the_adsorbate": [0.0, 0.29]}}}, "runs_below": "They are those on the slab with its adsorbate, and any that ran out of memory. The references' had like inputs, and are left out with their warnings. The first steps were stopped after six on purpose, which the DFT code can call a failure.", "run_times": ["search for poses with the learned potential PET-MAD-S 1.6.0 and D3 (122 atoms): 1,188 s on 16 vCPUs (AMD EPYC).", "r²SCAN+rVV10 first steps from several poses in the DFT code, 5 runs (122 atoms): 198 to 493 s each on 8 vCPUs (AMD EPYC).", "r²SCAN+rVV10 relaxation, 7 runs (122 atoms): 147 to 383 s each on 8 vCPUs (AMD EPYC, Intel Xeon).", "relaxations with a learned potential, and not DFT (122 atoms): 30 s on one shared H100.", "r²SCAN+rVV10 forces at displaced structures, for vibrations, in the DFT code (122 atoms): 1,251 s on 8 vCPUs (AMD EPYC).", "run in the DFT code that needed more memory, 2 runs: 239 to 255 s each on 8 vCPUs (AMD EPYC).", "r²SCAN+rVV10 single point, 2 runs (122 atoms): 187 to 200 s each on 16 vCPUs (AMD EPYC).", "rev-vdW-DF2 and RPBE single points, 2 runs (122 atoms): 76 to 86 s each on 8 vCPUs (AMD EPYC).", "HSE06 single point, 2 runs (122 atoms): 17 to 19 s each on one H200.", "ωB97M-V single point, 2 runs (122 atoms): 39 to 57 s each on one H200."]}